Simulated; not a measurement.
{"formula": "IrSb", "space_group": "P6_3/mmc", "property": "electron–phonon coupling and superconductivity", "method": {"name": "Harmonic phonons and their coupling to the electrons by linear response in PBEsol, with spin–orbit coupling, and then the isotropic Eliashberg equations, with an assumed μ* of 0.13, the conventional value (arXiv:cond-mat/9604124), which we take at the phonons' root mean square energy", "program": "dft", "known_error": "In our tests on 11 heavy superconductors it gave 0.4 to 3.4 times the measured transition temperatures, and typically 0.8 times."}, "notes": ["The mesh of phonons stands for a supercell 11 Å wide. The electrons' smearing of 0.4 eV, with which the phonons were calculated, can hide a weak charge-density wave. For the sums over the Fermi surface, the phonons and their coupling were interpolated onto a much denser mesh.", "Our own script gets the gap at 0 K, which is Δ and not 2Δ, from the isotropic transition by Mitrović's fit, the coherence length from that gap, and the penetration depth from λ and the plasma energy, as means over directions for a crystal without defects.", "It's in PBEsol since we don't run r²SCAN's linear response with spin–orbit coupling."], "caution": "Some of these results are doubtful; see the notes after them.", "structure": {"cell": {"a": 4.029, "c": 5.561}, "sites": [["Ir", "2a", 0, 0, 0], ["Sb", "2c", "1/3", "2/3", 0.25]], "relaxed_in": "r²SCAN", "starting_structure": "a calculated one from the Materials Project"}, "values": {"electron_phonon_coupling_lambda": 0.95, "lambda_by_the_element_that_moves": {"Ir": 0.67, "Sb": 0.28}, "three_lowest_branches_share_of_lambda_percent": 67, "most_strongly_coupled_share_of_the_zone_that_gives_half_of_lambda_percent": 39, "superconducting_temperature_K": 4.7, "superconducting_temperature_at_other_mu_star_K": {"0.10": 5.7, "0.16": 3.7}, "superconducting_temperature_anisotropic_K": 5.0, "superconducting_temperature_by_mcmillans_formula_K": 4.9, "superconducting_temperature_by_allen_and_dynes_formula_K": 5.2, "superconducting_gap_meV": 0.76, "gap_spread_percent": 47, "london_penetration_depth_nm": 44, "coherence_length_nm": 110, "sommerfeld_coefficient_with_phonon_enhancement_mJ_per_K2_per_mol_of_formula_units": 4.6, "states_of_both_spins_at_fermi_level_per_eV_per_atom": 0.5, "plasma_energy_eV": 6.2, "root_mean_square_fermi_speed_1e6_m_per_s": 0.75, "coupling_weighted_logarithmic_mean_phonon_energy_meV": 7.8, "coupling_weighted_root_mean_square_phonon_energy_meV": 10, "lambda_times_mean_square_phonon_energy_meV2": 100, "phonon_energy_below_which_half_of_lambda_lies_meV": 6.8, "highest_phonon_energy_meV": 26}, "ground_state": {"method": "r²SCAN", "program": "dft", "energy_above_hull_meV_per_atom": 95, "magnetic_order": "none"}, "notes_on_the_results": {"notes": ["The values aren't for the structure given, but for the one to which it relaxes again in PBEsol without spin–orbit coupling, where its volume is 1.3% smaller.", "The anisotropic transition temperature is from equations that let the gap vary over the Fermi surface, and follow the density of states away from the Fermi level. At a quarter of that temperature, the middle 90% of the states at the Fermi level have gaps of 0.68 to 1.05 meV, a spread of 47% of their mean.", "With an eighth of the points on the mesh for the Fermi surface, λ comes out within 1%, and the transition within 0.1 K. The full mesh's density of states is within 3% of the converged one. The phonons' own mesh wasn't refined. At q = (0.5, 0, 0) and q = (0.5, 0, 0.5) in the reciprocal axes of the cell that is given, where a distortion would double the primitive cell, the phonons are merely interpolated, so an instability there could be missed."]}, "run_times": {"this_property": ["PBEsol single point (4 atoms, 144 k-points): 3 s on 4 vCPUs (AMD EPYC 9R45).", "PBEsol relaxation (4 atoms, 567 k-points, 5 steps): 9 s on 4 vCPUs (Intel Xeon Platinum 8259CL).", "PBEsol relaxation (4 atoms, 3,468 k-points, 4 steps): 5 s on 16 vCPUs (AMD EPYC).", "PBEsol+SOC DFPT electron–phonon coupling with its ground state, Boltzmann resistivity and Eliashberg equations (4 atoms, 486 k-points, 18-point q-mesh, 9,216-point fine k- and q-mesh): 16 min on 60 vCPUs (Intel Xeon).", "Together these used 16 vCPU-hours."]}}